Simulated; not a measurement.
{"formula": "Pb(PF6)Br", "space_group": "P1", "property": "refractive index and optical absorption", "method": {"name": "r²SCAN by independent particles, moved to HSE06's gap, without excitons, local fields, phonons or spin–orbit coupling", "program": "dft", "known_error": "In our tests on 54 crystals with direct gaps over 1.2 eV, it missed the refractive index measured below the gap by 3% on average, while Abbe numbers were about a quarter too high, and absorption near the edge was often only half the measured."}, "notes": ["If p, d or f levels of Pb form a band edge, spin–orbit coupling mixes them, which can shrink the spread between polarisations.", "The onsets share the error of HSE06's gap. In our tests on ten halides of Tl or Pb, HSE06 without spin–orbit coupling missed the measured gap by 0.3 eV on average, either way.", "In our tests on five halides of Tl or Pb, HSE06's gap with the coupling was 0.4 to 1.0 eV narrower than the measured one.", "Coordinates of k are in the reciprocal axes of the conventional cell.", "The remaining notes are on the crystal's structure and ground state.", "Without spin–orbit coupling, the gap in r²SCAN of a halide of Tl or Pb is typically about 10% too narrow.", "With spin–orbit coupling a gap in r²SCAN is usually too narrow, so it needn't be nearer the real one than the gap without."], "caution": "Some of these results are doubtful; see the notes after them.", "structure": {"cell": {"a": 4.662, "b": 4.962, "c": 6.945, "alpha": 90.84, "beta": 97.91, "gamma": 106.91}, "sites": [["Pb", "1a", 0, 0, 0], ["P", "1a", 0.7069, 0.079, 0.4255], ["Br", "1a", 0.3103, 0.6083, 0.8933], ["F", "1a", 0.3928, 0.8702, 0.4592], ["F", "1a", 0.5394, 0.1617, 0.2145], ["F", "1a", 0.6509, 0.3319, 0.5392], ["F", "1a", 0.7719, 0.8197, 0.3042], ["F", "1a", 0.8819, 0.9908, 0.6232], ["F", "1a", 1.0222, 0.2798, 0.3727]], "relaxed_in": "r²SCAN", "starting_structure": "a calculated one from the Alexandria database"}, "values": {"refractive_index_at_long_wavelengths": 1.73, "electronic_permittivity": 3.0, "refractive_index_at_589_nm": 1.78, "refractive_index_at_589_nm_by_polarisation": {"nearly perpendicular to the ab plane": 1.6, "at 8° from a": 1.82, "perpendicular to the ac plane": 1.89}, "birefringence_at_long_wavelengths": 0.243, "birefringence_at_589_nm": 0.29, "abbe_number": 22, "onset_of_direct_absorption_at_1_per_μm_eV": 4.78, "onset_above_band_gap_eV": 0.15, "onset_of_direct_absorption_at_10_per_μm_eV": 4.8, "direct_absorption_at_589_nm_per_μm": 0, "efficiency_of_an_ideal_solar_cell_0.5_μm_thick_by_direct_absorption_percent": 0.0}, "ground_state": {"method": "r²SCAN", "program": "dft", "energy_above_hull_meV_per_atom": 32, "magnetic_order": "none"}, "notes_on_the_results": {"notes": ["Every transition is moved up by 0.52 eV, which makes the least direct gap 4.78 eV, as in HSE06. The band gap in HSE06 is 4.62 eV, and without phonons nothing is absorbed between the two.", "The transition across r²SCAN's least direct gap, at the zone-boundary point k = (0, 0.5, 0), is allowed: its Kane energy 2|p|²/m is 1.63 eV, as a mean over polarisations.", "Some polarisation reaches 1 per μm at 4.78 eV, and at 4.96 eV all of them do, a spread of 0.19 eV. The first polarisation lies at 31° from b and the last nearly perpendicular to the ab plane, 84° apart.", "Up to 12 eV, the mean ε₂, smoothed by 0.1 eV, has peaks of 3.9 at 5.1 eV, 4.1 at 6.0 eV, 4.7 at 6.5 eV and 1.3 at 8.8 eV.", "Spin–orbit coupling, which is left out, narrows the least direct gap by 0.83 eV, and may move the onsets by as much."]}, "run_times": {"this_property": ["HSE06 single point with band energies (9 atoms, 40 k-points, bands at 11 k-points): 8 s on 16 vCPUs (AMD EPYC).", "r²SCAN single point with independent-particle optics (9 atoms, 120 k-points, 66 bands, k·p interpolation between the k-points): 1.7 min on 4 vCPUs (Intel Xeon).", "r²SCAN single point with independent-particle optics (9 atoms, 120 k-points, 1 k-point for the optics, 18 empty bands): 38 s on 4 vCPUs (Intel Xeon).", "Together these used 11 vCPU-minutes."]}}